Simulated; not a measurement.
{"formula": "SrCuZn2Al", "space_group": "Imm2", "property": "orbital make-up of the electronic states", "method": {"name": "r²SCAN, with Löwdin's projections of the states", "program": "our DFT code", "known_error": "In our tests on 61 crystals, our DFT code and VASP agreed within 0.05 eV on a centre and 1 point on a share nine times in ten, but another choice of orbitals often changes a share by 10 to 60% of itself, and typically moves a centre by 0.1 eV, or by 0.3 for an early metal's d and 0.7 for a metal's p."}, "notes": ["Our DFT code projects the states on free atoms' orbitals, made orthogonal by Löwdin's method, and our own script averages over energy, so counts and shares are approximate.", "A shell's centre is the mean energy of the middle 80% of its filled states, over all its element's atoms, and its marks are the means around their 10% and 90% points. Its count includes its share of the bonds, so a formally empty shell has one too.", "In our tests against measurement (in arXiv:1505.05245 and arXiv:2007.11150), r²SCAN put the d states of Zn and Cd 1.6 to 3.2 eV too high.", "Energies are from the Fermi level, and states are counted down to −12 eV, or −17 for Zn 3d and Al 3p. A shell may have gaps between its marks, so its centre is a mean and needn't be a level. Weight in a distant band can pull a mark far out, and the centre too.", "Densities of states are of both spins, and are converged to about 5%, except beside narrow peaks and in dips. Those at the Fermi level are averaged over about 0.1 eV, so beside a steep edge they take in its tail.", "The rest of the states lies in shells that aren't named, such as most elements' outer s, or in no orbital, as between the atoms. Most metals' empty p shells aren't projected on, so their neighbours' counts and shares take in part of that weight.", "The empty d shell of Sr is projected on for the shares, and not for the counts.", "The d shell of Sr is wide enough to take in part of the neighbours' states, so its weight at the Fermi level can be too high."], "structure": {"cell": {"a": 4.246, "b": 4.282, "c": 10.776}, "sites": [["Sr", "2a", 0, 0, 0], ["Cu", "2a", 0, 0, 0.3763], ["Zn", "2a", 0, 0, 0.6146], ["Zn", "2b", 0, 0.5, 0.2544], ["Al", "2b", 0, 0.5, 0.7551]], "relaxed_in": "r²SCAN", "starting_structure": "a calculated one from the Alexandria database"}, "values": {"filled_shells": {"Cu 3d": {"electrons_per_atom": 9.8, "centre_eV": -3.15, "lower_mark_eV": -3.7, "upper_mark_eV": -2.5}, "Zn 3d": {"electrons_per_atom": 10.0, "centre_eV": -7.36, "lower_mark_eV": -7.7, "upper_mark_eV": -7.0}, "Al 3p": {"electrons_per_atom": 3.2, "centre_eV": -2.42, "lower_mark_eV": -6.3, "upper_mark_eV": -0.3}}, "states_at_the_fermi_level_per_eV_per_atom": 0.51, "mean_states_per_eV_per_atom_in_ranges_from_the_fermi_level": {"−1.5 to 0 eV": 0.45, "−0.3 to 0 eV": 0.55, "0 to 0.3 eV": 0.46, "0 to 1.5 eV": 0.37}, "shares_at_the_fermi_level_percent": {"Sr 4d": 33, "Al 3p": 26, "Cu 3d": 4, "Zn 3d": 1, "the rest": 36}, "states_at_the_fermi_level_per_eV_per_atom_of_its_element": {"Sr 4d": 0.84, "Cu 3d": 0.099, "Zn 3d": 0.01, "Al 3p": 0.66}}, "ground_state": {"method": "r²SCAN", "program": "our DFT code", "energy_above_hull_meV_per_atom": 71, "magnetic_order": "none"}, "notes_on_the_results": {"notes": ["Within 1.5 eV of the Fermi level the density of states, per eV and atom and averaged over about 0.1 eV, is highest (0.57) at −0.20 eV. Within 1.5 eV of the Fermi level it is lowest (0.27) at the upper end of that range."]}, "run_times": {"this_property": ["Our DFT code, r²SCAN single point with density of states, 2 runs (5 atoms, 9×9×9 k-mesh, 17×17×17 k-mesh for the density of states): 29 s each on 16 vCPUs (AMD EPYC).", "Of these, the runs added for the analysis of the shells (methods run: r²SCAN) used 7.7 vCPU-minutes.", "Of these, the runs added for the analysis of the Fermi level (methods run: r²SCAN) used 7.7 vCPU-minutes.", "A calculation may also rest on runs that weren't added for it."]}}